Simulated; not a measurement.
{"formula": "Sc2InP", "space_group": "R-3m", "property": "plasma frequency and Fermi velocity", "method": {"name": "r²SCAN", "program": "The DFT code and BoltzTraP2 26.3.1", "known_error": "In our tests on 28 metals, its plasma frequencies missed the measured ones by 13% in the median and were mostly too high, most of all in the magnets Fe and FeSn, at 1.7 and 2.6 times the measured."}, "notes": ["BoltzTraP2 interpolated the bands from 256 irreducible k-points. The sums over the Fermi surface are at 300 K, without spin–orbit coupling. The plasma frequency is Drude's, unscreened. All electrons are taken to have one mean free path λ, which isn't calculated. Correlations that make electrons heavier are left out."], "structure": {"cell": {"a": 3.65, "c": 22.815}, "sites": [["Sc", "6c", 0, 0, 0.232], ["In", "3a", 0, 0, 0], ["P", "3b", 0, 0, 0.5]], "relaxed_in": "r²SCAN", "starting_structure": "a calculated one from the Alexandria database"}, "values": {"plasma_frequency_eV": 3.99, "rms_fermi_velocity_1e5_m_per_s": 5.22, "resistivity_times_mean_free_path_1e-16_ohm_m2": 16.9, "lowest_plasma_frequency_eV": 3.1, "highest_plasma_frequency_eV": 4.37, "resistivity_times_mean_free_path_along_best_axis_1e-16_ohm_m2": 14.9, "resistivity_times_mean_free_path_along_worst_axis_1e-16_ohm_m2": 22.9}, "ground_state": {"method": "r²SCAN", "program": "dft", "energy_above_hull_meV_per_atom": 61, "magnetic_order": "none"}, "notes_on_the_results": {"notes": ["The plasma frequency is 4.37 eV in the ab plane and 3.10 along c, with a root mean square of 3.99. On their own k-mesh, these sums have 0.49 states per eV and atom at the Fermi level.", "The resistivity times λ is 14.9 × 10⁻¹⁶ Ω m² in the ab plane and 22.9 along c, with a harmonic mean of 16.9."]}, "run_times": {"this_property": ["r²SCAN single point with band energies, 3 runs (4 atoms, 578 k-points): from 8 s (bands at 111 k-points) to 13 s (bands at 320 k-points) on 4 vCPUs (Intel Xeon), summing to 32 s.", "BoltzTraP2, band interpolation and Boltzmann transport, 2 runs (4 atoms, 3 bands): 5 s (111 irreducible k-points) and 5 s (256 irreducible k-points) on 4 vCPUs (AMD EPYC).", "Together these used 2.8 vCPU-minutes."]}}